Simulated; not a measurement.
{"formula": "CaYZnAl", "space_group": "F-43m", "property": "optical response and colour of a metal", "method": {"name": "r²SCAN", "program": "dft", "known_error": "In our tests on 21 metals, its reflectance near 633 nm missed the measured one by 4 percentage points in the median, but by 19 to 28 in copper, TiN and AuAl₂, and in an earlier test by 38 in VN."}, "notes": ["The spectrum is that of independent particles, without local fields or spin–orbit coupling. The free electrons' damping isn't calculated, but taken as 0.1 eV. The transitions between bands are smeared by 0.1 eV, and their lifetimes, which would smooth peaks and dips, are left out.", "A reflectance is a flat surface's at normal incidence, and the colour is that of its mirror reflection in daylight. They and ε are means over polarisations. The film is free-standing and has that mean ε, and the sunlight is AM1.5G. The sphere is far smaller than the wavelength, and a value for a range is a mean over photon energy.", "The lowest plasmon is taken as the first energy at which ε₁ rises through zero with an ε₂ under 2, or under 5 if that zero is sharp. The strongest peak of energy loss can lie far higher. Over 8 eV ε₁ often grazes zero, so the plasmon can be many eV wide, and another zero could have counted. Its energy hasn't been tested against measurement."], "values": {"unscreened_plasma_energy_of_free_electrons_eV": 3.95, "lowest_plasmon_eV": 12.31, "interband_onset_eV": null, "reflectance_percent": {"450 nm": 60, "550 nm": 54, "633 nm": 50, "650 nm": 49}, "permittivity_at_633_nm": {"ε1": 4.2, "ε2": 19}, "interband_ε2": {"0.5 eV": 98, "0.75 eV": 42, "1 eV": 14, "1.25 eV": 8.1, "1.5 eV": 12, "2 eV": 20, "3 eV": 12, "5 eV": 5.9}, "colour_CIELAB": {"L*": 78, "a*": 0, "b*": -5, "C*": 5}, "sunlight_absorbed_by_an_opaque_piece_percent": 42, "daylight_through_a_10_nm_film_percent": 22, "absorption_of_a_small_sphere_in_water_um2_per_um3": {"400 to 700 nm": 15, "700 to 1350 nm": 8.5}, "mean_interband_ε2_from_800_to_2500_nm": 30}, "structure": {"cell": {"a": 7.268}, "sites": [["Ca", "4a", 0, 0, 0], ["Y", "4b", 0.5, 0.5, 0.5], ["Zn", "4c", 0.25, 0.25, 0.25], ["Al", "4d", 0.75, 0.75, 0.75]], "relaxed_in": "r²SCAN", "starting_structure": "a calculated one from the Alexandria database"}, "ground_state": {"method": "r²SCAN", "program": "dft", "energy_above_hull_meV_per_atom": 71, "magnetic_order": "none"}, "notes_on_the_results": {"notes": ["The mean ε₁ first rises through zero at 1.37 eV, but with an ε₂ of 8.6 that is too damped to count as a plasmon. The lowest zero that is sharp, or has little loss, is the plasmon at 12.31 eV.", "Up to 8 eV, the mean ε₂ of the transitions between bands has local peaks of 102 at 0.5 eV, 21 at 2.1 eV, 6.1 at 5.0 eV and 4.1 at 6.5 eV. It is already over 1 at 0.3 eV, the lowest energy that is looked at, so no onset is given. A clear window, in which it stays under 1 just above the plasmon, is looked for only where the plasmon lies under 5 eV.", "Between 0.5 and 5 eV, a small sphere of it in water absorbs with its most prominent peak at 4.61 eV, where its cross-section for each volume is 103 μm² per μm³ and ε is −2.5 + 4.6i. The sphere's plasmon needs ε₁ near −3.5 and a small ε₂."]}, "run_times": {"this_property": ["r²SCAN single point with independent-particle optics (4 atoms, 9×9×9 k-mesh, 57 bands, k·p interpolation between the k-points): 25 s on 4 vCPUs (Intel Xeon)."]}}